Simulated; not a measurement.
{"formula": "NbVCrRu", "space_group": "P4mm", "property": "optical response and colour of a metal", "method": {"name": "r²SCAN", "program": "dft", "known_error": "In our tests on 21 metals, its reflectance near 633 nm missed the measured one by 4 percentage points in the median, but by 19 to 28 in copper, TiN and AuAl₂, and in an earlier test by 38 in VN."}, "notes": ["The spectrum is that of independent particles, without local fields or spin–orbit coupling. The free electrons' damping isn't calculated, but taken as 0.1 eV. The transitions between bands are smeared by 0.1 eV, and their lifetimes, which would smooth peaks and dips, are left out.", "A reflectance is a flat surface's at normal incidence, and the colour is that of its mirror reflection in daylight. They and ε are means over polarisations. The film is free-standing and has that mean ε, and the sunlight is AM1.5G. The sphere is far smaller than the wavelength, and a value for a range is a mean over photon energy. The dip is the lowest clear local minimum from 390 to 750 nm, and its place is only rough.", "These are the figures of the magnetic order that is given, and can change much with that order. The plasma energy and colour can be far off if the moments are false.", "The lowest plasmon is taken as the first energy at which ε₁ rises through zero with an ε₂ under 2, or under 5 if that zero is sharp. The strongest peak of energy loss can lie far higher. Over 8 eV ε₁ often grazes zero, so the plasmon can be many eV wide, and another zero could have counted. Its energy hasn't been tested against measurement.", "The remaining notes are on the crystal's structure and ground state.", "r²SCAN puts the magnetic metals Cr, Fe and Co too low in energy beside many of their compounds, so one that has been made can seem unstable, most of all where that element is among its competing phases."], "caution": "The crystal's structure or ground state is in some doubt; see the notes after the results.", "structure": {"cell": {"a": 3.033, "c": 6.121}, "sites": [["Nb", "1a", 0, 0, 0], ["V", "1a", 0, 0, 0.4812], ["Cr", "1b", 0.5, 0.5, 0.2548], ["Ru", "1b", 0.5, 0.5, 0.7302]], "relaxed_in": "r²SCAN", "starting_structure": "a calculated one from the Alexandria database"}, "values": {"unscreened_plasma_energy_of_free_electrons_eV": 4.22, "least_unscreened_plasma_energy_over_polarisations_eV": 3.69, "polarisation_of_plasmon_and_onset": "across c", "lowest_plasmon_eV": 10.87, "interband_onset_eV": null, "reflectance_percent": {"450 nm": 58, "550 nm": 60, "633 nm": 62, "650 nm": 61}, "permittivity_at_633_nm": {"ε1": 7.7, "ε2": 39}, "dip_in_reflectance": {"wavelength_nm": 460, "reflectance_percent": 57}, "interband_ε2": {"0.5 eV": 77, "0.75 eV": 76, "1 eV": 48, "1.25 eV": 35, "1.5 eV": 35, "2 eV": 39, "3 eV": 31, "5 eV": 13}, "colour_CIELAB": {"L*": 82, "a*": 0, "b*": 2, "C*": 2}, "sunlight_absorbed_by_an_opaque_piece_percent": 38, "daylight_through_a_10_nm_film_percent": 12, "width_of_hyperbolic_range_eV": 0.0, "absorption_of_a_small_sphere_in_water_um2_per_um3": {"400 to 700 nm": 7.8, "700 to 1350 nm": 3.5}, "mean_interband_ε2_from_800_to_2500_nm": 52}, "ground_state": {"method": "r²SCAN", "program": "dft", "energy_above_hull_meV_per_atom": 78, "magnetic_order": "ferrimagnetic", "kind_of_order_is_decided_in_this_method": false}, "notes_on_the_results": {"notes": ["The free electrons' plasma energy is 4.22 eV (4.5 across c and 3.7 along c). The plasmon is given for light polarised across c, where the crystal conducts best. That polarisation's ε₁ first rises through zero at 1.21 eV, but with an ε₂ of 36 that is too damped to count as a plasmon. The lowest zero that is sharp, or has little loss, is the plasmon at 10.87 eV.", "For light polarised across c, the ε₂ of the transitions between bands is already over 1 at 0.3 eV, the lowest energy that is looked at, so no onset is given. A clear window, in which it stays under 1 just above the plasmon, is looked for only where the plasmon lies under 5 eV.", "The absorption of a small sphere of it in water has no strong, clear peak between 0.5 and 5 eV, but rises to 32 μm² per μm³ by 5 eV. The sphere's plasmon needs ε₁ near −3.5 and a small ε₂.", "From 0.53 eV to 0.83 eV, ε₁ is negative for one polarisation and positive for another, and that is the widest of several such stretches. But to count as hyperbolic it has to be larger in size than ε₂ in both, and no such range is 0.05 eV wide. Within that stretch it comes nearest at 0.59 eV, where ε is −11 + 84i across c and 10 + 74i along c.", "The remaining notes are on the crystal's structure and ground state.", "DFT often gives a metal weak moments that the real one lacks, so this one's may not be real."]}, "run_times": {"this_property": ["r²SCAN single point with independent-particle optics (4 atoms, 3,872 k-points, 968-point k-mesh for the optics, 68 bands, k·p interpolation between the k-points, spin-polarised): 3.0 min on 4 vCPUs (Intel Xeon)."]}}